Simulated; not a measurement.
{"case": "K as an interstitial at the interface of SiO₂ on Si(001), abrupt model", "method": "The results below are calculated by density functional theory, and not measured. Each follows the name of its functional. The learned potential PET-MAD relaxed 246 starting structures. From its lowest, the roomiest holes, forms found in other regions and displacements of the best, r²SCAN in our DFT code (PAW, 500 eV, Gaussian smearing of 0.1 eV) relaxed 38 to 0.02 eV/Å on a shifted 3×3 k-mesh, and gave the listed sites' values on 6×6. The slab has a dipole correction. Its two ends are held, at the distance that PET-MAD's relaxation or else the clean cell gave, unless r²SCAN's stress across it was over 0.3 GPa and so reset that. HSE06, also in our DFT code, ran on the whole cell at r²SCAN's structures. Its value is its difference from r²SCAN on 3×3, added to r²SCAN's. Taking that on 2×2 instead moves the energies and shifts that are given by up to 0.01 eV. For 1 of HSE06's sites our DFT code warned that a state with a gap or unpaired electrons might lie lower, which wasn't pursued. For the lower density, only each region's lowest site, and any undistorted rival of a distorted one, were relaxed again by r²SCAN in a wider cell, with spin where they had it and values on 2×2. The meshes leave a change of under about 0.03 eV between the densities unresolved. A site has spin only where a moment is given. Nothing has spin–orbit coupling.", "check_against_measurements": "This method failed its check against measurements: at Si/SiO₂, r²SCAN missed six segregation energies from silicon's interior by 0.46 eV (root mean square), binding all five donors and acceptors 0.4 to 0.5 eV too weakly, and HSE06 did no better. Four energies that involve the oxide's interior put the dopant 2.5 to 4.6 eV too high there, and five potential steps missed measured changes in the band offset, mostly at unknown densities of dopant, by 1.06 eV, against 0.64 eV for guessing no change. No measurement tested the offsets themselves, which site is lowest, or any interface but SiO₂ on Si and on SiC.", "numerical_checks": "In 13 cases at insulators, r²SCAN single points in VASP came within 0.06 eV of our DFT code's for one segregation energy each and any shift, and a finer k-mesh moved those by up to 0.03 eV. A longer search found one lower site for that energy, of N by 0.18 eV, and a form of Se in Si that only a dense sheet can take.", "limits": "This is one ordered interface at 0 K, with one dopant atom in each cell. It has no steps, dislocations, vacancies, clusters or second phases, which can dominate a real sample, and nothing tests whether so much of the dopant would dissolve.", "interface": "Calculated figures here are r²SCAN's, unless another method is named. The slab has 29 Å of Si(001), at r²SCAN's lattice constant (a = 5.444 Å), under 15 Å of SiO₂. The oxide is one small network of SiO₄ tetrahedra, of about 2.2 g/cm³ on average, which stands in for the glass but repeats with the cell. The middle of its widest cage is about 2.9 Å from the nearest atom. No bond dangles, and hydrogen closes both outer faces. The cell has four Si atoms that bond both to O and to the semiconductor, with which they are counted. They lie in one plane, and each has two O neighbours. Two O atoms each bridge two of them. It is from 288 networks that were annealed by switching bonds under a model of springs. Of the denser ones with this bonding, the learned potential PET-MAD picked and annealed four of low energy, and r²SCAN's energies chose among those. A real interface has many local structures, and this is only one. It was relaxed in r²SCAN with its top free, and its outer atoms at both ends are held from then on. Two dozen coolings of 3 ps with PET-MAD, which began at 700 to 1900 K, reached no lower structure (by more than 0.015 eV, once r²SCAN had relaxed the nearest).", "definitions": "The segregation energy is that of the cell with K on the lowest site found at the interface, less that with it on the lowest found in one side's interior, both as an interstitial. It is negative where the dopant prefers the interface, which reaches from about 3.9 Å under the boundary to 4.3 Å over it. The boundary is the height at which Si, below, meets SiO₂. The energies in sites count from that lowest site at the interface. Every cell is neutral and has one dopant, so in an interior too the dopants form a sheet. Its carriers can pass to the other side, 1 to 2 nm away, so that reference isn't a bulk crystal's at a set Fermi level. The shift, or potential step, is the rise that the dopant gives to the bands of SiO₂ against those of Si, from the electrostatic potential at each side's deep atoms. K was also tried in place of O or Si, with DFT only where the potential put that near the lowest. Sites that replace different atoms are compared at the chemical potentials that the crystals Si and SiO₂ set, which is the oxygen-poor limit, with silica or germania in the quartz form.", "warnings": ["Some of these results are doubtful; see the notes after them."], "dopant_density_in_1e14_per_cm2": 1.69, "segregation_energy_eV": {"from the interior of Si": {"r2SCAN": -4.6, "HSE06": -4.31}, "from the interior of SiO₂": {"r2SCAN": null, "HSE06": null}}, "potential_step_eV": {"r2SCAN": null, "HSE06": null}, "lowest_site_at_the_interface": {"relaxed_in": "r2SCAN", "place": "the interface", "sort": "as an interstitial", "height_over_the_boundary_A": 4.9, "neighbours": "8 O at 2.61 to 2.94 Å", "largest_move_of_another_atom_A": 0.7}, "partition_energy_eV": {"inside SiO₂ less inside Si": {"r2SCAN": null, "HSE06": null}}, "at_a_lower_density_in_r2SCAN": {"dopant_density_in_1e14_per_cm2": 0.42, "segregation_energy_eV": {"from the interior of Si": -5.57, "from the interior of SiO₂": null}, "potential_step_eV": -1.52, "neighbours_at_the_interface": "7 O at 2.58 to 2.92 Å"}, "sites": [{"relaxed_in": "r2SCAN", "place": "the interior of Si", "sort": "as an interstitial", "height_over_the_boundary_A": -12.7, "neighbours": "10 Si at 2.59 to 2.88 Å", "counts_as_the_interface": false, "energy_eV": {"r2SCAN": 4.6, "HSE06": 4.31}}, {"relaxed_in": "r2SCAN", "place": "the interface", "sort": "as an interstitial", "height_over_the_boundary_A": -1.3, "neighbours": "2 O at 2.48 to 2.55 Å and 10 Si at 2.52 to 3.29 Å", "counts_as_the_interface": true, "energy_eV": {"r2SCAN": 3.04}, "potential_step_eV": {"r2SCAN": -0.85}}, {"relaxed_in": "r2SCAN", "place": "the interface", "sort": "as an interstitial", "height_over_the_boundary_A": 1.6, "neighbours": "6 O at 2.50 to 2.60 Å and 6 Si at 2.92 to 3.57 Å", "counts_as_the_interface": true, "energy_eV": {"r2SCAN": 0.38}, "potential_step_eV": {"r2SCAN": -2.25}}, {"relaxed_in": "r2SCAN", "place": "the interface", "sort": "as an interstitial", "height_over_the_boundary_A": 4.1, "neighbours": "8 O at 2.56 to 2.89 Å", "counts_as_the_interface": true, "energy_eV": {"r2SCAN": 0.57}, "potential_step_eV": {"r2SCAN": null}}, {"relaxed_in": "r2SCAN", "place": "the interface", "sort": "as an interstitial", "height_over_the_boundary_A": 4.9, "neighbours": "8 O at 2.61 to 2.94 Å", "largest_move_of_another_atom_A": 0.7, "counts_as_the_interface": true, "energy_eV": {"r2SCAN": 0.0, "HSE06": 0.0}, "potential_step_eV": {"r2SCAN": null, "HSE06": null}}, {"relaxed_in": "r2SCAN", "place": "the interior of SiO₂", "sort": "as an interstitial", "height_over_the_boundary_A": 9.5, "neighbours": "5 O at 2.72 to 3.08 Å", "counts_as_the_interface": false, "energy_eV": {"r2SCAN": 0.14}, "raises_the_upper_ends_levels_against_the_lowers_by_eV": {"r2SCAN": -3.06}}], "change_in_an_electrons_potential_energy": {"about": "In r²SCAN, with the dopant on that lowest site: the median over the other atoms in slices of 4 Å, against the deep atoms of Si.", "height_over_the_boundary_A": [-29, -26, -22, -18, -14, -10, -6, -2, 3, 7, 10, 14], "eV": [0.01, 0.01, 0.0, -0.01, -0.04, -0.11, -0.26, -0.65, -2.36, -3.01, -2.88, -2.79]}, "why_null": ["For r²SCAN's segregation energy from SiO₂, HSE06's segregation energy from SiO₂, r²SCAN's partition energy, HSE06's partition energy and the lower density's energy from SiO₂: inside SiO₂ the dopant trades charge with Si, so that its energy there is largely that of charging the slab, and depends on its depth.", "For r²SCAN's shift, HSE06's shift and a shift in sites: the doped cell has a partly filled band or bent bands, so that the shift depends on where it's read."], "structures": {"about": "Cartesian positions in Å, both relaxed in r²SCAN. The doped one has the lowest site at the interface, and began from PET-MAD's relaxed structure. Atoms count from 1.", "cell": [[7.6995, 0.0, 0.0], [0.0, 7.6995, 0.0], [0.0, 0.0, 59.0747]], "boundary_z": 36.48, "held_atoms": [81, 82, 83, 84, 85, 86, 87, 88, 89, 90, 91, 92, 93, 94, 95, 96, 103, 106, 109, 113, 117, 118, 119, 120, 122, 126, 132, 148, 150, 155], "clean": ["Si 3.843 2.349 35.931", "Si 3.910 5.507 36.017", "Si 7.666 1.525 35.892", "Si 0.000 6.081 36.007", "Si 5.747 1.912 34.605", "Si 5.798 5.778 34.652", "Si 1.916 1.953 34.639", "Si 1.952 5.795 34.719", "Si 5.817 3.858 33.279", "Si 5.726 7.686 33.264", "Si 1.970 0.003 33.310", "Si 1.887 3.890 33.304", "Si 3.845 3.860 31.965", "Si 3.836 7.684 31.887", "Si 0.009 0.011 31.967", "Si 0.009 3.881 31.897", "Si 3.846 1.942 30.580", "Si 3.842 5.756 30.556", "Si 0.011 1.927 30.582", "Si 0.001 5.809 30.562", "Si 5.778 1.935 29.223", "Si 5.774 5.785 29.205", "Si 1.927 1.933 29.210", "Si 1.921 5.780 29.196", "Si 5.781 3.855 27.851", "Si 5.770 0.014 27.851", "Si 1.930 0.010 27.845", "Si 1.918 3.853 27.842", "Si 3.852 3.856 26.491", "Si 3.852 0.011 26.482", "Si 7.698 0.009 26.491", "Si 7.697 3.853 26.480", "Si 3.851 1.935 25.123", "Si 3.852 5.781 25.127", "Si 7.698 1.928 25.121", "Si 7.698 5.783 25.127", "Si 5.774 1.931 23.760", "Si 5.775 5.781 23.764", "Si 1.925 1.932 23.763", "Si 1.925 5.781 23.766", "Si 5.775 3.856 22.401", "Si 5.774 0.005 22.401", "Si 1.926 0.005 22.403", "Si 1.924 3.857 22.403", "Si 3.849 3.856 21.041", "Si 3.849 0.005 21.039", "Si 0.000 0.005 21.041", "Si 0.000 3.856 21.040", "Si 3.850 1.930 19.680", "Si 3.849 5.779 19.678", "Si 0.000 1.930 19.680", "Si 0.000 5.780 19.679", "Si 5.775 1.929 18.319", "Si 5.775 5.779 18.318", "Si 1.925 1.929 18.318", "Si 1.925 5.779 18.317", "Si 5.775 3.854 16.957", "Si 5.775 0.004 16.957", "Si 1.925 0.004 16.957", "Si 1.925 3.854 16.956", "Si 3.850 3.853 15.596", "Si 3.850 0.003 15.595", "Si 0.000 0.003 15.596", "Si 0.000 3.853 15.595", "Si 3.850 1.928 14.234", "Si 3.850 5.777 14.235", "Si 0.000 1.928 14.234", "Si 0.000 5.778 14.234", "Si 5.775 1.927 12.873", "Si 5.775 5.777 12.874", "Si 1.925 1.927 12.873", "Si 1.925 5.777 12.874", "Si 5.775 3.852 11.513", "Si 5.775 0.002 11.513", "Si 1.925 0.002 11.513", "Si 1.925 3.852 11.513", "Si 3.850 3.850 10.153", "Si 3.850 0.000 10.153", "Si 7.700 0.000 10.153", "Si 7.700 3.850 10.153", "Si 3.850 1.925 8.796", "Si 3.850 5.775 8.796", "Si 0.000 1.925 8.796", "Si 0.000 5.775 8.796", "Si 5.775 1.925 7.435", "Si 5.775 5.775 7.435", "Si 1.925 1.925 7.435", "Si 1.925 5.775 7.435", "H 5.775 0.771 6.500", "H 5.775 3.079 6.500", "H 5.775 6.929 6.500", "H 5.775 4.621 6.500", "H 1.925 3.079 6.500", "H 1.925 0.771 6.500", "H 1.925 4.621 6.500", "H 1.925 6.929 6.500", "Si 2.503 0.457 43.244", "Si 2.191 3.413 42.902", "Si 4.037 0.150 38.207", "Si 5.508 4.362 40.157", "Si 4.369 4.125 49.252", "Si 5.080 4.545 43.106", "Si 2.013 3.015 51.055", "Si 2.470 4.147 39.978", "Si 6.377 7.444 40.085", "Si 1.561 7.623 50.669", "Si 7.018 1.248 45.543", "Si 1.193 6.640 45.684", "Si 6.255 0.644 50.595", "Si 7.571 4.039 44.654", "Si 5.582 0.017 43.004", "Si 5.006 1.425 47.889", "Si 6.701 3.592 51.201", "Si 0.070 3.739 38.158", "Si 3.050 6.673 48.126", "Si 1.749 7.223 40.291", "H 6.533 4.315 52.465", "H 2.274 3.100 52.499", "H 2.160 6.969 51.837", "H 5.153 7.504 51.079", "O 2.300 6.230 46.774", "O 3.147 3.852 50.273", "O 1.985 6.841 49.324", "O 1.953 0.068 41.785", "O 5.694 1.403 46.439", "O 6.261 2.039 51.434", "O 0.322 0.186 46.231", "O 2.261 3.235 41.296", "O 6.003 3.924 44.262", "O 5.458 6.111 43.092", "O 6.636 3.599 39.301", "O 7.649 7.562 50.820", "O 7.560 2.498 37.176", "O 2.856 0.152 39.306", "O 0.103 2.668 45.480", "O 6.081 0.992 49.020", "O 3.902 3.915 36.449", "O 7.693 7.671 36.447", "O 3.782 0.385 47.885", "O 0.258 7.572 39.765", "O 0.201 5.372 45.500", "O 6.602 0.662 44.080", "O 5.896 5.915 40.153", "O 3.508 4.247 43.390", "O 1.961 5.629 40.343", "O 6.090 0.429 41.524", "O 5.486 3.861 41.692", "O 0.554 3.650 50.724", "O 3.995 6.453 37.362", "O 2.066 1.465 50.578", "O 1.931 7.089 44.309", "O 3.784 1.404 37.243", "O 7.637 5.158 37.368", "O 4.124 5.525 48.493", "O 5.765 4.254 50.058", "O 0.829 4.162 43.343", "O 5.475 0.402 38.914", "O 4.458 2.914 48.187", "O 4.105 0.566 43.270", "O 1.557 3.595 38.774", "O 2.056 1.963 43.591", "O 4.027 4.136 39.540"], "doped": ["Si 3.848 2.289 35.937", "Si 3.911 5.412 35.989", "Si 7.753 1.404 35.875", "Si 0.056 6.006 35.987", "Si 5.788 1.836 34.676", "Si 5.830 5.692 34.682", "Si 1.967 1.856 34.608", "Si 1.981 5.707 34.685", "Si 5.850 3.768 33.315", "Si 5.763 7.617 33.308", "Si 2.012 -0.084 33.286", "Si 1.918 3.797 33.289", "Si 3.889 3.781 31.973", "Si 3.892 7.609 31.886", "Si 0.032 -0.061 31.978", "Si 0.027 3.801 31.898", "Si 3.885 1.868 30.579", "Si 3.886 5.681 30.559", "Si 0.033 1.853 30.581", "Si 0.024 5.736 30.570", "Si 5.808 1.869 29.219", "Si 5.807 5.718 29.203", "Si 1.957 1.867 29.221", "Si 1.952 5.715 29.215", "Si 5.810 3.791 27.849", "Si 5.797 -0.051 27.850", "Si 1.958 -0.055 27.855", "Si 1.946 3.792 27.854", "Si 3.876 3.800 26.493", "Si 3.875 -0.046 26.484", "Si 7.728 -0.048 26.492", "Si 7.728 3.797 26.482", "Si 3.872 1.880 25.126", "Si 3.874 5.726 25.129", "Si 7.725 1.874 25.125", "Si 7.724 5.729 25.128", "Si 5.797 1.884 23.765", "Si 5.798 5.734 23.767", "Si 1.948 1.884 23.763", "Si 1.948 5.734 23.766", "Si 5.795 3.811 22.403", "Si 5.794 -0.040 22.403", "Si 1.946 -0.040 22.402", "Si 1.945 3.812 22.402", "Si 3.869 3.817 21.041", "Si 3.869 -0.034 21.039", "Si 0.019 -0.033 21.041", "Si 0.019 3.817 21.040", "Si 3.866 1.894 19.679", "Si 3.866 5.743 19.678", "Si 0.016 1.893 19.679", "Si 0.016 5.744 19.678", "Si 5.790 1.900 18.316", "Si 5.790 5.749 18.316", "Si 1.940 1.899 18.317", "Si 1.940 5.749 18.316", "Si 5.787 3.826 16.954", "Si 5.787 -0.023 16.954", "Si 1.937 -0.024 16.954", "Si 1.937 3.826 16.954", "Si 3.861 3.832 15.592", "Si 3.861 -0.018 15.592", "Si 0.012 -0.018 15.592", "Si 0.012 3.832 15.592", "Si 3.858 1.909 14.230", "Si 3.858 5.759 14.230", "Si 0.009 1.909 14.230", "Si 0.009 5.759 14.230", "Si 5.782 1.914 12.868", "Si 5.782 5.764 12.868", "Si 1.932 1.914 12.868", "Si 1.932 5.764 12.868", "Si 5.779 3.841 11.507", "Si 5.779 -0.009 11.507", "Si 1.930 -0.009 11.507", "Si 1.930 3.841 11.506", "Si 3.854 3.848 10.146", "Si 3.854 -0.002 10.146", "Si 7.703 -0.002 10.146", "Si 7.703 3.848 10.146", "Si 3.850 1.925 8.787", "Si 3.850 5.775 8.787", "Si 0.000 1.925 8.787", "Si 0.000 5.775 8.787", "Si 5.775 1.925 7.425", "Si 5.775 5.775 7.425", "Si 1.925 1.925 7.425", "Si 1.925 5.775 7.425", "H 5.775 0.771 6.491", "H 5.775 3.079 6.491", "H 5.775 6.929 6.491", "H 5.775 4.621 6.491", "H 1.925 3.079 6.491", "H 1.925 0.771 6.491", "H 1.925 4.621 6.491", "H 1.925 6.929 6.491", "Si 2.575 0.252 43.262", "Si 2.626 3.302 43.025", "Si 4.010 0.072 38.165", "Si 5.508 4.296 40.023", "Si 4.368 4.132 49.254", "Si 5.413 4.400 43.048", "Si 2.013 3.015 51.055", "Si 2.493 4.164 40.084", "Si 6.389 7.337 40.005", "Si 1.561 7.623 50.669", "Si 6.961 1.079 45.542", "Si 1.132 6.483 45.708", "Si 6.255 0.644 50.595", "Si 7.827 3.751 44.694", "Si 5.669 -0.257 42.967", "Si 5.001 1.437 47.892", "Si 6.701 3.592 51.201", "Si 0.109 3.646 38.120", "Si 3.052 6.681 48.130", "Si 1.762 7.188 40.336", "H 6.533 4.315 52.465", "H 2.274 3.100 52.499", "H 2.160 6.969 51.837", "H 5.153 7.504 51.079", "O 2.308 6.250 46.771", "O 3.147 3.852 50.273", "O 1.980 6.842 49.322", "O 1.843 0.179 41.817", "O 5.675 1.439 46.429", "O 6.261 2.039 51.434", "O 0.059 -0.135 46.243", "O 2.556 3.206 41.410", "O 6.341 3.577 44.069", "O 6.053 5.880 43.088", "O 6.540 3.432 39.161", "O 7.649 7.562 50.820", "O 7.809 2.360 37.215", "O 2.917 0.039 39.390", "O 0.285 2.351 45.489", "O 6.081 0.999 49.018", "O 3.878 3.843 36.534", "O 7.762 7.572 36.527", "O 3.780 0.394 47.893", "O 0.280 7.596 39.797", "O 0.333 5.077 45.570", "O 6.489 0.640 44.037", "O 6.074 5.782 40.109", "O 3.856 4.250 43.490", "O 1.931 5.601 40.567", "O 6.045 0.289 41.484", "O 5.569 3.738 41.569", "O 0.554 3.650 50.724", "O 3.950 6.375 37.369", "O 2.066 1.465 50.578", "O 1.746 7.052 44.314", "O 3.722 1.378 37.314", "O 7.749 5.080 37.407", "O 4.126 5.534 48.499", "O 5.765 4.254 50.058", "O 1.188 3.890 43.472", "O 5.473 0.296 38.884", "O 4.452 2.925 48.185", "O 4.085 -0.263 43.191", "O 1.426 3.516 39.093", "O 2.681 1.820 43.663", "O 3.991 4.243 39.509", "K 7.752 2.258 41.371"]}, "notes_on_the_results": {"warnings": ["In r²SCAN the segregation energy from Si changes by −0.97 eV at the lower density, so the main value isn't a lone dopant's."]}, "run_times": ["r²SCAN relaxation in our DFT code, 46 runs (162 to 163 atoms): 82 to 1,606 s each on 16 vCPUs (AMD EPYC).", "search of the dopant's sites with the learned potential PET-MAD (162 atoms): 672 s on 16 vCPUs (AMD EPYC).", "r²SCAN single point in our DFT code, 16 runs (2 to 163 atoms): 4 to 316 s each on 16 vCPUs (AMD EPYC).", "HSE06 single point in our DFT code, 3 runs (162 to 163 atoms): 161 to 182 s each on 32 vCPUs (AMD EPYC).", "HSE06 single point in our DFT code, 3 runs (162 to 163 atoms): 93 to 133 s each on 16 vCPUs (AMD EPYC).", "HSE06 single point in our DFT code, 3 runs (162 to 163 atoms): 1,296 to 2,213 s each on 60 vCPUs (AMD EPYC, Intel Xeon).", "r²SCAN relaxation in our DFT code, 3 runs (648 to 649 atoms): 198 to 703 s each on 60 vCPUs (Intel Xeon).", "r²SCAN single point in our DFT code, 3 runs (648 to 649 atoms): 123 to 485 s each on 32 vCPUs (AMD EPYC).", "r²SCAN band edges of a bulk crystal in our DFT code, 2 runs (2 atoms): 4 to 5 s each on 16 vCPUs (AMD EPYC).", "HSE06 band edges of a bulk crystal in our DFT code (2 atoms): 6 s on 16 vCPUs (AMD EPYC)."]}